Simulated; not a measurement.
{"formula": "Ga2SbSe4", "space_group": "P4/nnc", "property": "point defect", "of": {"defect": "F on Se's site"}, "method": {"name": "HSE06 supercell at one k-point, with the atoms held where r²SCAN+rVV10 left them after a search in PBEsol, and corrected for its size", "program": "VASP 6.6.1, with our DFT code for the band gap and the permittivities, and pydefect 0.10.1 for the correction"}, "notes": ["Charges from +1 to −1 were calculated, in a supercell of 56 atoms whose images lie 10.8 Å apart. There, at one mean-value k-point, away from Γ, VASP relaxed eleven defect structures with PBEsol, and then, with r²SCAN+rVV10, the best at each charge that the defect held. A relaxation stops, often at its first step in the second functional, once it is predicted to gain under 4 meV more in the first or 8 meV in the second, and that gain is counted. One that runs out of steps may have up to 50 meV left. The size correction (after Kumagai and Oba) uses a static permittivity of 11 to 27 by axis.", "Only the nearest neighbours are listed, so longer bonds may be left out.", "The remaining notes are on the crystal's structure and ground state.", "The gap in r²SCAN+rVV10 is typically 20 to 30% too narrow, by our tests."], "caution": "Some of these results are doubtful; see the notes after them.", "values": {"host_band_gap_eV": 2.48, "stable_charges": [1, -1], "transition_levels": [{"charges": "+1/-1", "above_valence_band_eV": 1.66, "below_conduction_band_eV": 0.82}]}, "structure": {"origin_choice": 2, "cell": {"a": 7.666, "c": 12.523}, "sites": [["Ga", "4c", 0.25, 0.75, 0.75], ["Ga", "4d", 0.25, 0.75, 0], ["Sb", "4e", 0.25, 0.25, 0.128], ["Se", "16k", 0.0746, 0.585, 0.126]], "relaxed_in": "r²SCAN+rVV10", "starting_structure": "a guess, made by putting other elements into another crystal's structure, and relaxing or resizing it with learned potentials"}, "ground_state": {"method": "r²SCAN+rVV10", "program": "our DFT code", "energy_above_hull_meV_per_atom": 0, "magnetic_order": "none"}, "notes_on_the_results": {"notes": ["VASP then ran HSE06 on four of the defect's structures and on the perfect cell, with the atoms held. Those are the states that were stable in r²SCAN or might become so, and the hybrid hasn't tested any other charge. The valence-band top is the perfect cell's highest level, moved by r²SCAN's step from its k-point to the true top, and the gap of 2.5 eV is HSE06's by our DFT code. These values leave out spin–orbit coupling, which narrows the ground state's gap by 0.07 eV.", "As the Fermi level rises through the gap, the defect's charge goes from +1 to −1. (+1/−1) lies 1.66 eV above the valence-band top and 0.82 eV below the conduction-band bottom. It takes more than one electron at once (negative U), and there the charge 0 lies 0.20 eV higher.", "Counting from the valence-band top, the study from r²SCAN+rVV10's energies, in the same gap, has (+1/−1) at 1.55 eV.", "At a charge of +1, it has 2 Ga at 1.99 Å, where Se had 2 Ga at 2.42 Å and 1 Sb at 2.90 Å (of which 1 Sb is now 3.16 Å away), and lies 0.9 Å off the site. At a charge of −1, it has 2 Ga at 1.88 to 2.58 Å and 1 Sb at 2.67 Å, where Se had 2 Ga at 2.42 Å and 1 Sb at 2.90 Å, and lies 1.1 Å off the site, and one Ga atom has moved 0.8 Å towards the defect's site.", "HSE06 often makes so wide a gap too narrow, by a few tenths of an eV or, in the widest, by over 2 eV, so levels may lie further from one edge or both than is given, and one just inside the true gap may be missed."], "on_the_method": {"known_error": "Twenty donors' levels were 0.13 eV from measured ones on average, but the eight deeper than 0.1 eV were 0.3 off and the worst 1.2."}}, "run_times": {"this_property": ["Our DFT code, r²SCAN single point (28 atoms, 18 k-points): 26 s on 4 vCPUs (Intel Xeon).", "Our DFT code, r²SCAN single point (28 atoms, 75 k-points): 8 s on 16 vCPUs (AMD EPYC).", "Our DFT code, r²SCAN single point with band energies (28 atoms, 18 k-points, bands at 24 k-points): 14 s on 16 vCPUs (AMD EPYC).", "Our DFT code, r²SCAN single point with band energies, 2 runs (28 atoms): 25 s (18 k-points, bands at 3 k-points) and 49 s (32 k-points, bands at 4 k-points) on 4 vCPUs (Intel Xeon).", "Our DFT code, HSE06 single point with band energies (28 atoms, 18 k-points, bands at 2 k-points): 3.5 min on 32 vCPUs (Intel Xeon).", "Our DFT code, r²SCAN DFPT Γ-point phonons, permittivity and Born charges with their ground state (28 atoms, 36 k-points, further k-points of its own for the field's response): 1.7 min on 16 vCPUs (AMD EPYC).", "pydefect, finite-size charge corrections, 29 runs: 2 to 5 s each on 4 vCPUs, summing to 94 s.", "Its runs, timed or not, include those on the perfect crystal, and the semilocal search for the defect's structures."]}}